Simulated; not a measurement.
{"formula": "USbS", "space_group": "P4/nmm", "property": "Bader charges", "method": {"name": "r²SCAN, with Bader's analysis of the density", "program": "our DFT code", "known_error": "In our tests on over 100 crystals, our DFT code's and VASP's mean charges of an element differed by 0.01 e in the median, and by about 0.3 e at most, in perchlorates, where our DFT code's match a calculation with all the electrons."}, "notes": ["A Bader charge is not an oxidation state: in a salt it's usually smaller, and in an alloy it also counts how the atoms share the space.", "Our own script averages the atoms' charges, and gives any maximum of the density on a bond between two like atoms of a non-metal or metalloid to those atoms.", "Electrons between the atoms, as in an electride, count as an atom's unless the density has a maximum there.", "The values leave out spin–orbit coupling.", "The remaining notes are on the crystal's structure and ground state.", "A partly filled 5f shell has several states in r²SCAN, and a calculation can end in one that is up to 0.1 eV per atom above the lowest, with another gap and another ranking of the magnetic orders. In our tests, r²SCAN's volumes for metals with moments on uranium ran from 4% too small to 7% too large.", "DFT can miss strong correlation in the 5f bands of uranium, so the real states at the Fermi level may be quite different.", "r²SCAN can give a metal moments that are too large, or that the real one lacks, and can choose the wrong order."], "caution": "The crystal's structure or ground state is in some doubt; see the notes after the results.", "values": {"mean_charges_e": {"U": 1.78, "Sb": -0.48, "S": -1.3}, "mean_basin_volumes_Å3": {"U": 21.6, "Sb": 26.8, "S": 25.8}}, "structure": {"origin_choice": 2, "cell": {"a": 4.13, "c": 8.695}, "sites": [["U", "2c", 0.25, 0.25, 0.3016], ["Sb", "2a", 0.75, 0.25, 0], ["S", "2c", 0.25, 0.25, 0.6278]], "relaxed_in": "r²SCAN", "starting_structure": "a calculated one from the Materials Project"}, "ground_state": {"method": "r²SCAN", "program": "our DFT code", "energy_above_hull_meV_per_atom": 0, "magnetic_order": "ferromagnetic", "kind_of_order_is_decided_in_this_method": false}, "notes_on_the_results": {"notes": ["The remaining notes are on the crystal's structure and ground state.", "The ground state's moments on uranium are the spins alone, without the orbital moments that spin–orbit coupling brings. The real moments on uranium, and their order, may be quite different, and in many such metals they vanish.", "The magnetic order is undecided, since the lowest states are too close to rank with confidence."]}, "run_times": {"this_property": ["Our DFT code, r²SCAN single point with Bader charges (6 atoms, 576 k-points, spin-polarised): 45 s on 4 vCPUs (AMD EPYC)."]}}